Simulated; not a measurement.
{"formula": "Au4AlP10", "space_group": "R3m", "property": "optical response and colour of a metal", "method": {"name": "r²SCAN", "program": "dft", "known_error": "In our tests on 21 metals, its reflectance near 633 nm missed the measured one by 4 percentage points in the median, but by 19 to 28 in copper, TiN and AuAl₂, and in an earlier test by 38 in VN."}, "notes": ["The spectrum is that of independent particles, without local fields or spin–orbit coupling. The free electrons' damping isn't calculated, but taken as 0.1 eV. The transitions between bands are smeared by 0.1 eV, and their lifetimes, which would smooth peaks and dips, are left out.", "A reflectance is a flat surface's at normal incidence, and the colour is that of its mirror reflection in daylight. They and ε are means over polarisations. The film is free-standing and has that mean ε, and the sunlight is AM1.5G. The sphere is far smaller than the wavelength, and a value for a range is a mean over photon energy.", "r²SCAN puts the filled d bands of Au too high, so any transitions from them begin too low, in a true metal by some tenths of an eV.", "The lowest plasmon is taken as the first energy at which ε₁ rises through zero with an ε₂ under 2, or under 5 if that zero is sharp. The strongest peak of energy loss can lie far higher. Over 8 eV ε₁ often grazes zero, so the plasmon can be many eV wide, and another zero could have counted. Its energy hasn't been tested against measurement."], "structure": {"cell": {"a": 7.303, "c": 18.31}, "sites": [["Au", "3a", 0, 0, 0], ["Au", "9b", 0.1273, 0.8727, 0.4696], ["Al", "3a", 0, 0, 0.5861], ["P", "3a", 0, 0, 0.1285], ["P", "9b", 0.1637, 0.8363, 0.3285], ["P", "9b", 0.1693, 0.8307, 0.8335], ["P", "9b", 0.1739, 0.8261, 0.953]], "relaxed_in": "r²SCAN", "starting_structure": "a guess, made by putting other elements into another crystal's structure, and relaxing or resizing it with learned potentials"}, "values": {"unscreened_plasma_energy_of_free_electrons_eV": 1.83, "least_unscreened_plasma_energy_over_polarisations_eV": 0.81, "polarisation_of_plasmon_and_onset": "across c", "lowest_plasmon_eV": 18.2, "interband_onset_eV": null, "reflectance_percent": {"450 nm": 42, "550 nm": 40, "633 nm": 37, "650 nm": 38}, "permittivity_at_633_nm": {"ε1": 14, "ε2": 7.0}, "interband_ε2": {"0.5 eV": 11, "0.75 eV": 7.7, "1 eV": 5.5, "1.25 eV": 3.1, "1.5 eV": 4.1, "2 eV": 6.5, "3 eV": 14, "5 eV": 12}, "colour_CIELAB": {"L*": 69, "a*": -2, "b*": -3, "C*": 3}, "sunlight_absorbed_by_an_opaque_piece_percent": 62, "daylight_through_a_10_nm_film_percent": 37, "width_of_hyperbolic_range_eV": 0.0, "absorption_of_a_small_sphere_in_water_um2_per_um3": {"400 to 700 nm": 5.6, "700 to 1350 nm": 2.3}, "mean_interband_ε2_from_800_to_2500_nm": 5.8}, "ground_state": {"method": "r²SCAN", "program": "dft", "energy_above_hull_meV_per_atom": 36, "magnetic_order": "none"}, "notes_on_the_results": {"notes": ["The free electrons' plasma energy is 1.83 eV (2.2 across c and 0.8 along c). The plasmon is given for light polarised across c, where the crystal conducts best. That polarisation's ε₁ first rises through zero at 0.39 eV, but with an ε₂ of 21 that is too damped to count as a plasmon. The lowest zero that is sharp, or has little loss, is the plasmon at 18.20 eV.", "Up to 8 eV, the mean ε₂ of the transitions between bands has local peaks of 11 at 0.5 eV and 23 at 3.9 eV. For light polarised across c, the ε₂ of the transitions between bands is already over 1 at 0.3 eV, the lowest energy that is looked at, so no onset is given. A clear window, in which it stays under 1 just above the plasmon, is looked for only where the plasmon lies under 5 eV.", "At 633 nm, depending on the polarisation, it reflects 36% across c and 40% along c, a contrast of 4 points.", "Between 0.5 and 5 eV, a small sphere of it in water absorbs with its most prominent peak at 0.84 eV, where its cross-section for each volume is 3.6 μm² per μm³ and ε is 5.2 + 9.1i for the polarisation that absorbs most. By 5 eV that cross-section has risen further, to 44. The sphere's plasmon needs ε₁ near −3.5 and a small ε₂.", "From 4.10 eV to 4.23 eV, ε₁ is negative for one polarisation and positive for another, and that is the widest of several such stretches. But to count as hyperbolic it has to be larger in size than ε₂ in both, and no such range is 0.05 eV wide. Within that stretch it comes nearest at 4.16 eV, where ε is 1.4 + 21i across c and −1.4 + 22i along c."]}, "run_times": {"this_property": ["r²SCAN single point with independent-particle optics (15 atoms, 6×6×6 k-mesh, 147 bands, k·p interpolation between the k-points): 1.7 min on 4 vCPUs (AMD EPYC)."]}}